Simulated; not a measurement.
{"film": "amorphous In–Ga–Zn oxide (In:Ga:Zn = 4:1:1)", "defect": "an oxygen vacancy", "method": "Plane-wave PAW DFT in VASP 6.6.1, with the potentials In_d, Ga_d_GW, Zn, O and H, at 450 eV, in a periodic amorphous cell of about 72 metal atoms, made self-consistent at the one k-point (¼, ¼, ¼). Each run begins with a rough one in PBEsol, which in a charged cell gives a BRMIX warning, as it starts from neutral atoms. Every run is a single point at a structure that r²SCAN relaxed in our DFT code, in a cell that a learned potential had quenched. A defect's structure is a minimum from a search about one site. It needn't be the lowest there, nor its charge the stable one. The cell has one defect for about 100 O, and a uniform background cancels any charge. Its O are matched to the perfect film's by the least movement, which also names any vacant site, and a distance from the defect is from the nearest of that site and its H. r²SCAN and LAK are meta-GGAs, and HSE06 is a screened hybrid. A shift is a core electron's binding energy, as XPS sees it, less its element's mean in the perfect cell. An initial-state shift has no hole, and is that of the depth of r²SCAN's 1s level, for the metals too. A shift with the hole comes from the cost in total energy of taking an electron from one atom's O 1s, In 3d, Ga 2p or Zn 2p shell and out of the cell, while the valence electrons relax, without spin, and the atoms and the other core electrons are held. That cost less the 1s level's depth is set against its mean over eight O, or two atoms of that metal, drawn at random from the perfect cell, and the difference is added to the initial-state shift. A defect's cell is aligned with the perfect one on the levels of the half of the atoms that lie furthest from the defect. The atoms described are any hydroxyl's O, the nearest metal to any H on metal and, where electrons are trapped, the nearby metal or pair of metals whose spheres gain most s electrons in r²SCAN. Beside an H, those must also match the metals that hold the electrons in our DFT code. If that leaves no O or no metal, the most changed one is added, which is that within 4 Å whose 1s level the defect moves most, up or down. In, Ga and Zn count as bonded to O within 2.65, 2.35 and 2.5 Å, and to H within 2.45, 2.2 and 2.25, and H to O within 1.3.", "film's_making": "The film is modelled by 7 cubic, periodic and stoichiometric cells of 174 atoms, with no surface and no hydrogen of their own. A learned potential cooled each from a melt, at 10 K/ps from 1,900 to 700 K, at no pressure. 1 more of this film's cells was dropped for beginning to crystallise. r²SCAN relaxed the cells to zero pressure, though a cube keeps a shear stress of about 1 GPa, and aged them: it put a vacancy (neutral, and +2) or a proton at each O, or a hydride beside each metal atom, relaxed, undid that and relaxed again, and kept any form that was over 0.04 eV lower with no O–O or metal–metal bond. A wider search can still find lower ones. A sputtered or ALD film isn't made so, and its structure may differ.", "known_errors": "An initial-state shift can have the wrong sign beside a defect: in our first 450 or so defects, r²SCAN's hole added 0.4 to 1.0 eV at a hydroxyl, and took 0.3 to 1.0 eV from a metal with trapped electrons, 0.2 ± 0.1 from a hydride's metal and 0.1 ± 0.2 from an O beside a vacancy. Beside a charged defect that was alone, with no free carriers, the shifts would be roughly 0.2 eV higher for each positive charge and lower for each negative one, which can be 100% of them, and that isn't added. The few drawn atoms leave the zero of the shifts with a hole unsure by about 0.04 eV, or 8% of a shift of 0.5 eV. In five defects' cells, a cutoff of 600 eV or four k-points moved r²SCAN's shifts by at most 0.01 eV, or 2% of their mean size. Between gases, such shifts were within about 5% of those of PySCF with all electrons, though each metal had only two or three gases. No larger cell was tried, and no second code has repeated a film.", "lab_check": "Against hydroxyls' measured O 1s shifts in eight crystalline hydroxides and oxyhydroxides, r²SCAN's were 14% (0.16 eV) off on average, mostly too small, which passes our bar of 25%. LAK's and HSE06's were 12% off. In amorphous InGaZnO₄, ZnGa₂O₄ and ZnAl₂O₄, seven separations of O 1s from a metal's line, less the same in that metal's own oxide, were 92% (0.23 eV) off in r²SCAN, which misses that bar, though the sources themselves scatter by 0.1 to 0.3 eV. The shifts of metal–metal bonds in GaSe and InSe had the right sign and were 33% too small, but are too few for a test. No shift at a vacancy or a hydride was checked.", "series": "XPS shifts: oxygen vacancies in amorphous In–Ga–Zn oxide (In:Ga:Zn = 4:1:1)", "cell": {"name": "cell 2, site 171", "atoms_with_no_defect": "In48 Ga12 Zn12 O102", "side_Å": 13.23, "film's_density_g/cm³": 6.37}, "charge": "+2", "metals_about_the_vacant_site_in_the_perfect_film": "In3Ga", "atoms_within_4_Å_of_the_defect_or_described_below,_by_their_numbers_in_this_cell,_xyz_in_Å": "the vacant site: 0.00 0.00 0.00; O 93: -0.03 -1.86 -0.59; In 19: 0.99 -1.04 1.71; In 11: -1.15 1.87 0.79; In 47: -1.94 -1.04 -0.92; Ga 49: 1.95 1.34 -0.61; O 82: 0.45 2.38 -0.41; O 91: 0.15 1.00 2.24; O 161: 2.47 0.50 0.96; O 150: -2.64 0.32 0.53; O 87: 2.05 0.15 -1.99; In 17: 1.89 -1.85 -1.56; O 159: -2.25 0.62 -2.16; O 117: -0.75 -1.64 2.69; O 129: 2.58 -2.05 0.43; O 155: -2.16 -3.07 0.44; In 14: 2.08 1.88 2.57; Ga 58: -0.64 -3.72 -0.55; O 172: -2.41 3.14 -0.40", "atoms": [{"line": "O 1s of atom 93", "is": "the most changed O within 4 Å", "neighbours_(and_how_many_O_each_metal_has)": "Ga at 1.96 Å (4 O), In at 2.11 Å (5 O), In at 2.16 Å (5 O), In at 2.65 Å (6 O)", "from_the_defect_Å": 1.96, "in_the_perfect_film": "Ga at 1.79 Å (4 O), In at 2.09 Å (5 O), In at 2.10 Å (6 O)", "moved_from_there_Å": 0.77, "initial-state_shift_in_r²SCAN_eV": 0.89, "of_which_the_change_from_the_perfect_film_eV": 1.13, "shift_with_the_hole_eV": {"r²SCAN": 0.65, "LAK": 0.69, "HSE06": 0.69}}, {"line": "In 3d of atom 47", "is": "the most changed metal within 4 Å", "neighbours": "O at 2.06, 2.10, 2.10, 2.11 and 2.45 Å; nearest metal Ga at 3.01 Å", "from_the_defect_Å": 2.39, "in_the_perfect_film": "O at 2.10, 2.17, 2.19, 2.20, 2.23 and 2.26 Å; nearest metal In at 3.28 Å", "moved_from_there_Å": 0.23, "initial-state_shift_in_r²SCAN_eV": 0.65, "of_which_the_change_from_the_perfect_film_eV": 0.82, "shift_with_the_hole_eV": {"r²SCAN": 0.63, "LAK": 0.65, "HSE06": 0.67}}], "other_atoms_within_4_Å": {"columns": "the atom (and its neighbours), its distance from the defect in Å, its initial-state shift in r²SCAN, and the change in that from the perfect film, in eV", "rows": ["In 19 (6 O) 2.23 0.72 0.78", "In 11 (5 O, was 6 O) 2.33 0.30 0.42", "Ga 49 (4 O, was 5 O) 2.45 0.17 0.26", "O 82 (In2Ga, was In2GaZn) 2.45 0.18 0.35", "O 91 (In4) 2.45 0.23 0.51", "O 161 (In2GaZn) 2.70 0.68 0.69", "O 150 (In4) 2.71 0.92 0.81", "O 87 (In2Ga) 2.86 0.56 0.39", "In 17 (5 O) 3.08 0.11 0.33", "O 159 (In2Ga) 3.18 0.20 0.39", "O 117 (In3) 3.24 -0.17 0.30", "O 129 (In3Zn) 3.32 0.06 0.34", "O 155 (In3Ga, was In4) 3.78 0.26 0.53", "In 14 (5 O) 3.80 0.18 0.23", "Ga 58 (4 O) 3.82 0.34 0.45", "O 172 (In3Zn) 3.98 0.22 0.28"]}, "initial-state_shifts_in_r²SCAN_of_the_cell's_101_O": {"mean_change_from_the_perfect_film_of_the_11_within_4_Å_eV": 0.52, "greatest_eV": {"here": 0.96, "at_the_same_sites_in_the_perfect_film": 0.87}, "number_over_+0.8_eV": {"here": 5, "at_the_same_sites_in_the_perfect_film": 1}}, "rough_addition_to_the_shifts_beside_the_defect_if_it_were_alone,_with_no_background_or_free_carriers,_as_a_point_charge_in_the_film's_calculated_static_permittivity_eV": 0.36, "mean_seconds_for_one_hole_on_16_vCPUs,_with_the_last_two_starting_from_r²SCAN's_orbitals": {"the start in PBEsol": 294, "r²SCAN": 438, "LAK": 574, "HSE06": 2578}, "run_times": ["r²SCAN ground state, with core levels and field gradients, in VASP, 2 runs (173 to 174 atoms): 611 to 924 s each on 16 vCPUs (AMD EPYC).", "single points with a core hole in r²SCAN, then LAK, then HSE06, in VASP, 2 runs (173 atoms): 3,565 to 4,205 s each on 16 vCPUs (AMD EPYC).", "LAK ground state, with core levels and field gradients, in VASP (173 atoms): 1,156 s on 16 vCPUs (AMD EPYC).", "HSE06 ground state, with core levels and field gradients, in VASP (173 atoms): 4,207 s on 16 vCPUs (AMD EPYC)."]}